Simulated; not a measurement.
{"formula": "Sc2TeS2", "space_group": "Immm", "property": "point defect", "of": {"defect": "Zr on Sc's site"}, "method": {"name": "HSE06 supercell at one k-point, with the atoms held where r²SCAN+rVV10 left them after a search in PBEsol, and corrected for its size", "program": "VASP 6.6.1, with our DFT code for the band gap and the permittivities, our DFT code for the step to the valence-band top, and pydefect 0.10.1 for the correction", "known_error": "Twenty donors' levels were 0.13 eV from measured ones on average, but the eight deeper than 0.1 eV were 0.3 off and the worst 1.2. Any check of this hybrid's levels against measurement, here or in the notes, used r²SCAN's step from the supercell's highest filled level to the valence-band top. None was repeated with the hybrid's own step, which is used here. That step is calculated in our DFT code, and is taken to be the same in VASP."}, "notes": ["Charges from +1 to −1 were calculated, in a supercell of 50 atoms whose images lie 10.9 Å apart. There, at one mean-value k-point, away from Γ, VASP relaxed ten defect structures with PBEsol, and then, with r²SCAN+rVV10, the best at each charge that the defect held. A relaxation stops, often at its first step in the second functional, once it is predicted to gain under 4 meV more in the first or 8 meV in the second, and that gain is counted. One that runs out of steps may have up to 50 meV left. The size correction (after Kumagai and Oba) uses a static permittivity of 17 to 24 by axis.", "Only the nearest neighbours are listed, so longer bonds may be left out.", "The remaining notes are on the crystal's structure and ground state.", "Without spin–orbit coupling, a narrow gap in r²SCAN+rVV10 of a compound of Sb, Te, Hg or Tl can be too wide as well as too narrow."], "caution": "Some of these results are doubtful; see the notes after them.", "values": {"host_band_gap_eV": 1.53, "stable_charges": [1, 0], "further_charges_may_be_stable": true, "transition_levels": [{"charges": "+1/0", "above_valence_band_eV": 1.35, "below_conduction_band_eV": 0.18}]}, "structure": {"cell": {"a": 3.9, "b": 5.079, "c": 12.531}, "sites": [["Sc", "4i", 0, 0, 0.1707], ["Te", "2b", 0, 0.5, 0.5], ["S", "4j", 0.5, 0, 0.3044]], "relaxed_in": "r²SCAN+rVV10", "starting_structure": "a calculated one, made by putting other elements into a structure from the Materials Project or the Crystallography Open Database and relaxing it with the learned potential PET-OMat"}, "ground_state": {"method": "r²SCAN+rVV10", "program": "our DFT code", "energy_above_hull_meV_per_atom": 25, "magnetic_order": "none"}, "notes_on_the_results": {"notes": ["VASP then ran HSE06 on three of the defect's structures and on the perfect cell, with the atoms held. Those are the states that were stable in r²SCAN or might become so, with any other spin that lay lowest in PBEsol but that neither of the two could hold, and the hybrid hasn't tested any other charge. The valence-band top is the perfect cell's highest level, moved by HSE06's own step from its k-point to the true top, and the gap of 1.5 eV is HSE06's by our DFT code. These values leave out spin–orbit coupling, which narrows the ground state's gap by 0.08 eV. The step from the perfect cell's highest filled level to the valence-band top is 0.49 eV, by two HSE06 runs in our DFT code on r²SCAN+rVV10's structures: the perfect supercell at its one k-point, and the crystal's own cell on a k-mesh. Having only one k-point shifts that level, usually downwards through the exact exchange, and counting the step from it cancels that error.", "As the Fermi level rises through the gap, the defect's charge goes from +1 to 0. (+1/0) lies 1.35 eV above the valence-band top and 0.18 eV below the conduction-band bottom. No negative state was found to be stable in the gap (though the crossing (0/−1) lies only 0.09 eV inside the conduction band).", "Counting from the valence-band top, the study from r²SCAN+rVV10's energies, in the same gap, has (+1/0) at 1.23 eV.", "At a charge of +1, it has 4 S at 2.55 to 2.58 Å and 2 Te at 2.87 Å, where Sc had 4 S at 2.57 Å and 2 Te at 2.89 Å. At a charge of 0, with one unpaired electron and 47% of the atoms' spin on one Zr, it has 4 S at 2.55 to 2.58 Å and 2 Te at 2.89 to 2.95 Å, where Sc had 4 S at 2.57 Å and 2 Te at 2.89 Å.", "Where Zr has a partly filled d or f shell, its levels are less sure, since its structures and spins come from semilocal functionals, and a hybrid too can misplace such a shell. At a charge of −1 the extra electrons spread widely from each of the search's usual starting structures that settled in PBEsol, whose conduction band lies too low. So four distorted starting structures were relaxed again at a k-point where that band lies 0.17 eV higher. None gave a settled structure with those electrons localised in the gap. A DX centre isn't ruled out."]}, "run_times": {"this_property": ["Our DFT code, r²SCAN single point, 2 runs (5 atoms): 5 s (72 k-points) and 12 s (320 k-points) on 4 vCPUs (AMD EPYC).", "Our DFT code, r²SCAN single point with band energies, 3 runs (5 atoms, 72 k-points): from 7 s (bands at 12 k-points) to 46 s (bands at 109 k-points) on 4 vCPUs, summing to 61 s.", "Our DFT code, HSE06 single point with band energies (5 atoms, 144 k-points, bands at 6 k-points): 1.8 min on 16 vCPUs (Intel Xeon).", "Our DFT code, r²SCAN single point with band energies (5 atoms, 243 k-points, bands at 4 k-points): 4 s on 4 vCPUs (AMD EPYC 9R45).", "Our DFT code, r²SCAN DFPT Γ-point phonons, permittivity and Born charges with their ground state (5 atoms, 144 k-points, 576-point k-mesh for the density and further k-points of its own for the field's response): 1.9 min on 4 vCPUs (Intel Xeon Platinum 8375C).", "pydefect, finite-size charge corrections, 16 runs: 2 to 4 s each on 4 vCPUs, summing to 44 s.", "Our DFT code, HSE06 single point of the perfect supercell for the step to the valence-band top (50 atoms, 1 k-point): 30 s on 16 vCPUs (Intel Xeon).", "Our DFT code, HSE06 single point with band edges for the step to the valence-band top (5 atoms, 168 k-points): 23 s on 16 vCPUs (Intel Xeon).", "Its runs, timed or not, include those on the perfect crystal, and the semilocal search for the defect's structures."]}}